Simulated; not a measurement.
{"property": "migration barrier of a dopant or an impurity", "host": "ZrN", "host_structure": "rock-salt", "guest": "In", "defect": "In on a site of Zr, paired with a vacancy of Zr", "definition": "The highest point of the lowest path that was found on which the guest can travel without end in at least one direction, counted from the defect's lowest form (a form is a relaxed local minimum). As for diffusion in equilibrium, the path needn't pass through that form, though a guest that starts there has to get out of it first. Only paths on which the vacancy stays within 4.6 Å of the guest's site count, so the path has any way that the vacancy needs round the guest as well as their exchange. At most one host atom may be on a site of another element, and it has to stay near the guest. It leaves out the energy to form the vacancy.", "method": "Plane-wave PAW DFT in our DFT code, on the host's r²SCAN lattice, with the supercell fixed and all atoms free. Forms were relaxed from many starts and joined by climbing-image elastic bands, in r²SCAN at 420 eV, in 128 sites with 2×2×2 k-points. In all it took 9 relaxations and 13 bands in r²SCAN. r²SCAN's barrier is from single points on the deciding structures, at 520 eV with 4×4×4 k-points. It has no spin polarisation. There is no zero-point, thermal, spin–orbit or added dispersion term.", "known_errors": "r²SCAN missed 10 measured activation energies of solutes in Cu and Al by 0.23 eV on average (at worst 0.56 too low). No other host was checked. The search can miss a lower form or path. A second one, with other random starts and twice the effort, moved 3 of 97 barriers by over 0.1 eV. VASP, on the same structures, came within 0.02 eV of 18 r²SCAN barriers of closed-shell defects in hosts with a gap, on average, and 0.11 at worst.", "migration_barrier_eV": {"r2SCAN": 4.37}, "r2SCAN_barrier_is_for_travel": "in all three dimensions", "highest_hop_in_which_the_guest_moves": {"top_over_the_lowest_form_eV": {"r2SCAN": 1.74}, "top_over_its_own_lower_end_in_r2SCAN_as_relaxed_eV": 1.63}, "directions": {"about": "These are r²SCAN's as relaxed, and those by extent count from form A. Directions and planes are in the conventional cell, and stand for their equivalents, which together may span more dimensions than one path does. All but the lowest had a lighter search, and so are upper bounds.", "r2SCAN_barriers_by_extent_of_travel_eV": {"in all three dimensions": 4.45}}, "path": {"about": "Structures and energies here are r²SCAN's as relaxed, before the final single points, and energies count from form A. A letter stands for all of a form's copies by symmetry, and a hop may be taken either way. Up to five of the lowest forms are listed, with those on the path. Other atoms than those named may lie well off their sites.", "forms": {"A": {"r2SCAN_energy_eV": 0.0, "is": "In on a site of Zr, with a site of Zr empty 4.6 Å from its own. Nearest to the guest are 6 N at 2.22 to 2.31 Å."}, "B": {"r2SCAN_energy_eV": 0.11, "is": "In on a site of Zr, with a site of Zr empty 3.2 Å from its own. Nearest to the guest are 6 N at 2.23 to 2.40 Å."}, "C": {"r2SCAN_energy_eV": 4.91, "is": "In 0.8 Å from a site of Zr, with a site of Zr empty 2.3 Å from its own, and a host atom on another element's site. Nearest to the guest are 1 N at 2.02 Å and 1 N at 2.32 Å."}}, "hops": [{"hop": 1, "between": ["B", "B"], "largest_moves": "Zr by 3.1 Å", "r2SCAN_energies_along_it_eV": [0.11, 0.72, 2.38, 3.99, 4.45, 4.0, 2.39, 0.73, 0.11], "is_the_highest": true}, {"hop": 2, "between": ["B", "B"], "largest_moves": "In by 2.9 Å", "r2SCAN_energies_along_it_eV": [0.11, 0.46, 1.43, 1.75, 1.54, 0.99, 0.38, 0.12]}], "a_sequence_of_hops_that_repeats": [1, 2], "at_the_highest_saddle": "Nearest to the guest are 5 N at 2.15 to 2.37 Å and 1 N at 2.67 Å.", "r2SCAN_top_of_the_lowest_path_found_that_passes_through_A_as_relaxed_eV": 4.56}, "r2SCAN_as_relaxed_by_sites_in_the_supercell_eV": {"128": 4.45}, "structures": {"about": "The cells are the host's r²SCAN ones. The atoms are those within 4.5 Å of the guest, in Å from it, as r²SCAN relaxed them. The saddle needn't lie beside the lowest form.", "space_group": "Fm-3m (225)", "conventional_cell_ang": [[4.586, 0.0, 0.0], [0.0, 4.586, 0.0], [0.0, 0.0, 4.586]], "supercell_ang": [[0.0, 9.172, 9.172], [9.172, 0.0, 9.172], [9.172, 9.172, 0.0]], "lowest_form": ["In 0.00 0.00 0.00", "N 0.00 0.00 2.22", "N 0.00 0.00 -2.28", "N 0.00 -2.31 0.00", "N -2.31 0.00 0.00", "N 0.00 2.31 0.00", "N 2.31 0.00 0.00", "Zr 2.30 -2.30 0.00", "Zr -2.30 2.30 0.00", "Zr 0.00 2.31 -2.30", "Zr -2.30 -2.30 0.00", "Zr 2.31 0.00 -2.30", "Zr 2.30 2.31 0.00", "Zr 0.00 -2.25 2.36", "Zr -2.25 0.00 2.36", "Zr 0.00 -2.31 -2.30", "Zr 0.00 2.25 2.36", "Zr 2.25 0.00 2.36", "Zr -2.31 0.00 -2.30", "N -2.29 -2.29 -2.29", "N -2.29 -2.29 2.30", "N -2.29 2.29 2.30", "N 2.29 -2.29 2.30", "N 2.30 2.30 -2.29", "N 2.30 -2.30 -2.29", "N -2.30 2.30 -2.29", "N 2.29 2.29 2.30"], "highest_saddle": ["In 0.00 0.00 0.00", "N 0.13 -2.15 0.13", "N -2.20 0.22 0.12", "N 0.12 0.22 -2.20", "N 2.34 0.29 0.24", "N 0.24 0.29 2.34", "N -0.10 2.67 -0.10", "Zr 1.25 2.03 1.25", "Zr -2.22 -2.13 0.13", "Zr 0.13 -2.13 -2.22", "Zr -2.20 0.22 -2.20", "Zr 0.15 -2.09 2.46", "Zr 2.46 -2.09 0.15", "Zr -2.13 0.27 2.43", "Zr 2.43 0.27 -2.13", "Zr -2.22 2.54 0.15", "Zr 0.15 2.54 -2.22", "Zr 2.57 0.05 2.57", "N -2.16 -2.09 -2.16", "N -2.15 -2.05 2.42", "N 2.42 -2.05 -2.15", "N -2.17 2.52 -2.17", "N 2.43 -2.14 2.43", "N -2.24 2.51 2.42", "N 2.42 2.51 -2.24", "Zr 0.13 -4.40 0.13", "Zr -4.49 0.21 0.14", "Zr 0.14 0.21 -4.49"]}, "warnings_in_any_run_including_those_set_aside": {"cutoff_below_recommended": "The cutoff of 420 eV is below the recommended 500 eV.", "neb_end_point": "The last end point has a residual force of 0.0617 eV/Å, so the barrier from this end point is underestimated."}, "run_times": ["a stretch of the search, which is many r²SCAN relaxations and elastic bands, in our DFT code, 3 runs (127 atoms): 1,413 to 6,199 s each on 16 vCPUs (AMD EPYC).", "r²SCAN single point, at the higher cutoff and on the finer mesh, in our DFT code, 6 runs (127 atoms): 325 to 427 s each on 16 vCPUs (AMD EPYC)."]}